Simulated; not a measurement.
{"formula": "In3Te3I", "space_group": "Pnma", "property": "Bader charges", "method": {"name": "r²SCAN+rVV10, with Bader's analysis of the density", "program": "our DFT code", "known_error": "In our tests on over 100 crystals, our DFT code's and VASP's mean charges of an element differed by 0.01 e in the median, and by about 0.3 e at most, in perchlorates, where our DFT code's match a calculation with all the electrons."}, "notes": ["Sites are numbered by element in the order of the structure's list, and are given only where an element's atoms differ by 0.05 e or more.", "A Bader charge is not an oxidation state: in a salt it's usually smaller, and in an alloy it also counts how the atoms share the space.", "Our own script averages the atoms' charges, and gives any maximum of the density on a bond between two like atoms of a non-metal or metalloid to those atoms.", "The values leave out spin–orbit coupling.", "The remaining notes are on the crystal's structure and ground state.", "The gap in r²SCAN+rVV10 is typically 20 to 30% too narrow, by our tests.", "With spin–orbit coupling a gap in r²SCAN+rVV10 is usually too narrow, so it needn't be nearer the real one than the gap without."], "caution": "The crystal's structure or ground state is in some doubt; see the notes after the results.", "structure": {"cell": {"a": 11.728, "b": 4.323, "c": 20.118}, "sites": [["In", "4c", 0.0554, 0.25, 0.1055], ["In", "4c", 0.1528, 0.25, 0.6326], ["In", "4c", 0.1793, 0.25, 0.9872], ["Te", "4c", 0.0891, 0.25, 0.8565], ["Te", "4c", 0.1598, 0.25, 0.4929], ["Te", "4c", 0.2404, 0.25, 0.1983], ["I", "4c", 0.4303, 0.25, 0.8273]], "relaxed_in": "r²SCAN+rVV10", "starting_structure": "a measured one from the Crystallography Open Database"}, "values": {"mean_charges_e": {"In": 0.67, "Te": -0.51, "I": -0.47}, "charges_of_unlike_sites_e": {"In1": 0.56, "In2": 0.86, "In3": 0.58}, "mean_basin_volumes_Å3": {"In": 25.1, "Te": 43.5, "I": 49.1}}, "ground_state": {"method": "r²SCAN+rVV10", "program": "our DFT code", "energy_above_hull_meV_per_atom": 0, "magnetic_order": "none"}, "notes_on_the_results": {"notes": ["The remaining notes are on the crystal's structure and ground state.", "The ground state's band edges weren't searched for again with spin–orbit coupling, so its gap with that may be too wide."]}, "run_times": {"this_property": ["Our DFT code, r²SCAN+rVV10 single point with Bader charges (28 atoms, 42 k-points): 36 s on 16 vCPUs (AMD EPYC)."]}}